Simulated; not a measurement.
{"formula": "AgIO3", "space_group": "Pbca", "property": "orbital make-up of the electronic states", "method": {"name": "r²SCAN+rVV10, with Löwdin's projections of the states", "program": "our DFT code", "known_error": "In our tests on 61 crystals, our DFT code and VASP agreed within 0.05 eV on a centre and 1 point on a share nine times in ten, but another choice of orbitals often changes a share by 10 to 60% of itself, and typically moves a centre by 0.1 eV, or by 0.3 for an early metal's d and 0.7 for a metal's p."}, "notes": ["Our DFT code projects the states on free atoms' orbitals, made orthogonal by Löwdin's method, and our own script averages over energy, so counts and shares are approximate.", "A shell's centre is the mean energy of the middle 80% of its filled states, over all its element's atoms, and its marks are the means around their 10% and 90% points. Its count includes its share of the bonds, so a formally empty shell has one too.", "What a shell has below the lowest energy that is counted, as in the 2s bands of N, O and F, is left out, so its count can be short.", "Energies are from the valence-band top, and states are counted down to −12 eV. A shell may have gaps between its marks, so its centre is a mean and needn't be a level. Weight in a distant band can pull a mark far out, and the centre too.", "The shares of the highest filled and the lowest empty state are means over any states that are degenerate with them. Those within 0.3 eV can differ, since a flatter band nearby can outweigh that state.", "These states are calculated without spin–orbit coupling, which would split I 5p.", "The remaining notes are on the crystal's structure and ground state.", "r²SCAN+rVV10 puts Cu's and Ag's filled d levels too high, so such a compound's gap is typically 0.8 to 1.5 eV too narrow, and can close."], "caution": "Some of these results are doubtful; see the notes after them.", "values": {"filled_shells": {"Ag 4d": {"electrons_per_atom": 9.9, "centre_eV": -1.6, "lower_mark_eV": -3.4, "upper_mark_eV": -0.4}, "I 5p": {"electrons_per_atom": 2.2, "centre_eV": -5.89, "lower_mark_eV": -6.9, "upper_mark_eV": -2.4}, "O 2p": {"electrons_per_atom": 4.9, "centre_eV": -3.4, "lower_mark_eV": -6.5, "upper_mark_eV": -1.1}}, "shares_within_0.3_eV_of_the_valence_band_top_percent": {"Ag 4d": 59, "O 2p": 36, "I 5p": 2, "the rest": 3}, "shares_within_0.3_eV_of_the_conduction_band_bottom_percent": {"I 5p": 28, "O 2p": 23, "Ag 4d": 3, "the rest": 46}, "shares_of_the_highest_filled_state_percent": {"Ag 4d": 56, "O 2p": 40, "I 5p": 1, "the rest": 3}, "shares_of_the_lowest_empty_state_percent": {"O 2p": 23, "I 5p": 23, "Ag 4d": 3, "the rest": 51}}, "structure": {"cell": {"a": 5.367, "b": 7.411, "c": 15.127}, "sites": [["Ag", "8c", 0.2398, 0.1542, 0.2109], ["I", "8c", 0.2243, 0.5969, 0.9189], ["O", "8c", 0.0134, 0.7099, 0.4137], ["O", "8c", 0.0164, 0.5777, 0.0878], ["O", "8c", 0.1718, 0.0968, 0.8037]], "relaxed_in": "r²SCAN+rVV10", "starting_structure": "a measured one from the Crystallography Open Database"}, "ground_state": {"method": "r²SCAN+rVV10", "program": "our DFT code", "energy_above_hull_meV_per_atom": 0, "magnetic_order": "none"}, "notes_on_the_results": {"notes": ["The rest of the states lies in shells that aren't named, such as most elements' outer s, or in no orbital, as between the atoms. At the conduction-band bottom it is so large that the named shells are a poor description. Most metals' empty p shells aren't projected on, so their neighbours' counts and shares take in part of that weight.", "The remaining notes are on the crystal's structure and ground state.", "Its volume ends 6% smaller than in the measured structure from which it began. The calculation leaves out thermal and zero-point expansion.", "The crystal's relaxation began in space group Pca2_1 with 40 atoms in the primitive cell, and ended within 0.03 Å of the higher symmetry of space group Pbca."]}, "run_times": {"this_property": ["Our DFT code, r²SCAN+rVV10 single point with density of states (40 atoms, 60 k-points, 352-point k-mesh for the density of states): 4.2 min on 16 vCPUs (AMD EPYC)."]}}